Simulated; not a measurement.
{"formula": "Sc4RhSb", "space_group": "P2_1/m", "property": "magnetic ground state among collinear orders", "method": {"name": "r²SCAN", "program": "dft", "known_error": "On metals with no moment on V to Ni or in an f shell in our tests, it told rightly whether a magnet has a net moment or is an antiferromagnet in 4 of 7, gave moments to 7 of 18 that have no magnetic order, and made weak magnets' moments several times too large. Its competing phases and elements may have used any of our builds. Put on one zero, their energies agreed within 0.13 meV per atom in nine of ten, but about one magnetic run in fifty ended in another state."}, "notes": ["The moments are spins alone, and a site's is that within a sphere whose radius is about 0.4 of its atom's shortest bond.", "A label such as Sc1 counts that element's sites, in the structure's order.", "The values with spin–orbit coupling rest on a further run, with no atom moved and the spins started along c. All the others leave it out.", "The polarisation is averaged over about 0.1 eV.", "r²SCAN can give a metal moments that are too large, or that the real one lacks, and can choose the wrong order."], "caution": "Some of these results are doubtful; see the notes after them.", "structure": {"cell": {"a": 5.3, "b": 6.1, "c": 8.081, "beta": 100.39}, "sites": [["Sc", "2e", 0.1308, 0.25, 0.0502], ["Sc", "2e", 0.7999, 0.25, 0.6445], ["Sc", "4f", 0.3307, 0.508, 0.7474], ["Rh", "2e", 0.6204, 0.25, 0.9706], ["Sb", "2e", 0.2288, 0.25, 0.4218]], "relaxed_in": "r²SCAN", "starting_structure": "a calculated one from the Alexandria database"}, "values": {"magnetic_order": "ferromagnetic", "kind_of_order_is_decided_in_this_method": false, "net_moment_μB_per_formula_unit": 1.84, "magnetisation_T": 0.17, "site_moments_μB": {"Sc1": 0.03, "Sc2": 0.47, "Sc3": 0.25, "Rh": 0.03, "Sb": -0.04}, "spin_polarisation_at_fermi_level_percent": 20, "with_spin_orbit": {"sizes_of_spin_moments_μB": {"Sc": {"from": 0.04, "to": 0.48}}, "net_spin_moment_μB_per_formula_unit": 1.85}, "without_it_on_the_same_k_points": {"sizes_of_spin_moments_μB": {"Sc": {"from": 0.04, "to": 0.48}}, "net_spin_moment_μB_per_formula_unit": 1.85}, "list_of_orders": [{"order": "parallel spins", "energy_meV_per_magnetic_atom": 0}, {"order": "spins opposed in none of the Sc2–Sc3 pairs at 3.18 Å, all of the Sc3–Sc3 pairs at 4.15 Å, none of the Sc2–Sc2 pairs at 4.59 Å and none at 4.71 Å", "energy_meV_per_magnetic_atom": 1.4}, {"order": "spins opposed in none of the Sc2–Sc3 pairs at 3.18 Å, none of the Sc3–Sc3 pairs at 4.15 Å, half of the Sc2–Sc2 pairs at 4.59 Å and half at 4.71 Å (0.3 μB on only 2/3 of the Sc)", "energy_meV_per_magnetic_atom": 5.8}]}, "ground_state": {"method": "r²SCAN", "program": "dft", "energy_above_hull_meV_per_atom": 94}, "notes_on_the_results": {"notes": ["By their coarse meshes of k-points, the list's energies can be several meV off.", "The magnetic order is undecided, since the lowest states are too close to rank with confidence. One of them has opposed spins and no net moment, and the values are for another.", "This is the lowest state found from 30 collinear starts. The list's distances and energies, per magnetic atom, are from rougher runs with fewer k-points, on the structure relaxed from parallel spins. With the two compared states relaxed and with the full k-points, the best other state lies 0.3 meV per magnetic atom higher. The list leaves out further states, from +6.4 up. The atoms that count as magnetic here are 3/4 of the Sc."]}}